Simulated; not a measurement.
{"formula": "Na2SiN2", "space_group": "Ibam", "property": "spin–orbit splittings at the band edges", "method": {"name": "r²SCAN with spin–orbit coupling", "program": "dft", "known_error": "In our tests on 11 semiconductors with no atom heavier than tellurium, r²SCAN's split-off energies were typically 5% under the measured ones (in Carrier and Wei, arXiv:cond-mat/0403409), while its gaps are usually too narrow, and its spin splittings have had only one test against measurement (Sakano et al., arXiv:1205.3005)."}, "notes": ["The bands, and so the gap, were made self-consistent with spin–orbit coupling, with no atom moved.", "The crystal has an inversion, which with time reversal keeps every level twofold, so no band's spins are split.", "Coordinates of k are in the reciprocal axes of the conventional cell.", "The remaining notes are on the crystal's structure and ground state.", "The gap in r²SCAN is typically 20 to 30% too narrow, by our tests."], "values": {"r²SCAN_gap_without_the_coupling_eV": 2.88, "r²SCAN_gap_with_the_coupling_eV": 2.88, "valence_top_at": "near k = (0.57, 0, 0)", "conduction_bottom_at": "Γ", "valence_spin_splitting_meV": 0, "valence_spin_splitting_coefficient_α_eV_Å": 0, "conduction_spin_splitting_meV": 0, "conduction_spin_splitting_coefficient_α_eV_Å": 0}, "structure": {"cell": {"a": 5.472, "b": 9.411, "c": 4.811}, "sites": [["Na", "8j", 0.1161, 0.3433, 0], ["Si", "4a", 0, 0, 0.25], ["N", "8j", 0.1748, 0.0925, 0]], "relaxed_in": "r²SCAN", "starting_structure": "a calculated one, made by putting other elements into a structure from the Materials Project or the Crystallography Open Database and relaxing it with the learned potential PET-OMat"}, "ground_state": {"method": "r²SCAN", "program": "dft", "energy_above_hull_meV_per_atom": 0, "magnetic_order": "none"}, "notes_on_the_results": {"notes": ["Without the coupling, neither edge is a threefold level that lies clear of the other bands, so no split-off energy is given."]}, "run_times": {"this_property": ["r²SCAN+SOC single point with band energies (10 atoms, 75 k-points, with a search for the band edges over many further k-points): 6 s on 16 vCPUs (AMD EPYC)."]}}